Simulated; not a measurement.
{"formula": "Ni5Pd5Pt2", "space_group": "C2/m", "property": "orbital make-up of the electronic states", "method": {"name": "r²SCAN, with Löwdin's projections of the states", "program": "our DFT code", "known_error": "In our tests on 61 crystals, our DFT code and VASP agreed within 0.05 eV on a centre and 1 point on a share nine times in ten, but another choice of orbitals often changes a share by 10 to 60% of itself, and typically moves a centre by 0.1 eV, or by 0.3 for an early metal's d and 0.7 for a metal's p."}, "notes": ["Our DFT code projects the states on free atoms' orbitals, made orthogonal by Löwdin's method, and our own script averages over energy, so counts and shares are approximate.", "A shell's centre is the mean energy of the middle 80% of its filled states, over all its element's atoms, and its marks are the means around their 10% and 90% points. Its count includes its share of the bonds, so a formally empty shell has one too.", "Energies are from the Fermi level, and states are counted down to −12 eV. A shell may have gaps between its marks, so its centre is a mean and needn't be a level. Weight in a distant band can pull a mark far out, and the centre too.", "Densities of states are of both spins, and are converged to about 5%, except beside narrow peaks and in dips. Those at the Fermi level are averaged over about 0.1 eV, so beside a steep edge they take in its tail.", "The rest of the states lies in shells that aren't named, such as most elements' outer s, or in no orbital, as between the atoms. Most metals' empty p shells aren't projected on, so their neighbours' counts and shares take in part of that weight.", "These states are calculated without spin–orbit coupling, which would split Pt 5d.", "The remaining notes are on the crystal's structure and ground state.", "r²SCAN can give a metal moments that are too large, or that the real one lacks, and can choose the wrong order."], "values": {"filled_shells": {"Ni 3d": {"electrons_per_atom": 8.7, "centre_eV": -2.05, "lower_mark_eV": -4.2, "upper_mark_eV": -0.6}, "Pd 4d": {"electrons_per_atom": 9.3, "centre_eV": -3.11, "lower_mark_eV": -5.3, "upper_mark_eV": -0.9}, "Pt 5d": {"electrons_per_atom": 9.0, "centre_eV": -3.52, "lower_mark_eV": -5.5, "upper_mark_eV": -0.9}}, "states_at_the_fermi_level_per_eV_per_atom": 1.03, "mean_states_per_eV_per_atom_in_ranges_from_the_fermi_level": {"−1.5 to 0 eV": 1.68, "−0.3 to 0 eV": 1.05, "0 to 0.3 eV": 1.1, "0 to 1.5 eV": 0.59}, "shares_at_the_fermi_level_percent": {"Ni 3d": 57, "Pd 4d": 25, "Pt 5d": 10, "the rest": 9}, "states_at_the_fermi_level_per_eV_per_atom_of_its_element": {"Ni 3d": 1.42, "Pd 4d": 0.61, "Pt 5d": 0.59}}, "structure": {"cell": {"a": 11.546, "b": 3.646, "c": 8.562, "beta": 117.02}, "sites": [["Ni", "2a", 0, 0, 0], ["Ni", "4i", 0.0776, 0, 0.7469], ["Ni", "4i", 0.1712, 0, 0.5005], ["Pd", "2d", 0, 0.5, 0.5], ["Pd", "4i", 0.2565, 0, 0.2572], ["Pd", "4i", 0.3397, 0, 0.005], ["Pt", "4i", 0.4154, 0, 0.7422]], "relaxed_in": "r²SCAN", "starting_structure": "a calculated one from the Alexandria database"}, "ground_state": {"method": "r²SCAN", "program": "our DFT code", "energy_above_hull_meV_per_atom": 43, "magnetic_order": "ferromagnetic"}, "notes_on_the_results": {"notes": ["Within 1.5 eV of the Fermi level the density of states, per eV and atom and averaged over about 0.1 eV, is highest (2.24) at the lower end of that range. Within 1.5 eV of the Fermi level it is lowest (0.26) at +1.40 eV."]}, "run_times": {"this_property": ["Our DFT code, r²SCAN single point with density of states (12 atoms, 11×11×11 k-mesh, 20×20×20 k-mesh for the density of states, spin-polarised): 15 min on 16 vCPUs (Intel Xeon)."]}}